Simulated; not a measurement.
{"formula": "Pb2EuAtF5", "space_group": "P4/nmm", "property": "band gap", "method": {"name": "HSE06, without phonons or spin–orbit coupling", "program": "our DFT code", "known_error": "In our tests on three rock-salt chalcogenides of divalent europium, HSE06's gap was 1 to 1.5 eV narrower than the measured one, and we have no test on its other compounds."}, "notes": ["With divalent europium this gap depends on the code: VASP's is usually about 0.3 eV narrower than our DFT code's.", "Spin–orbit coupling, which is left out, may narrow this gap.", "In our tests on 186 insulators with lead, it took 0.3 eV off the gap in the median, and up to 1.4.", "HSE06 with spin–orbit coupling isn't set up here for magnets.", "The remaining notes are on the crystal's structure and ground state.", "Nearly all the compounds of At from which the hull is built are copies of like elements' compounds, so a missing competing phase is likelier than usual.", "r²SCAN can make the volume of a compound of divalent Eu 5% too small. Spin–orbit coupling, left out unless a result names it, is strong in At. In our r²SCAN tests it raised four astatides' formation energies by 0.2 eV per At atom, lowered KAtF₄'s by as much, and narrowed the astatides' gaps by up to 0.9 eV.", "Going by its formulas, the lowest mixture of competing phases holds more trivalent Eu than the crystal does. r²SCAN binds that ion too weakly, and so puts the crystal too low against that mixture, by up to about 30 meV per atom.", "r²SCAN can choose the wrong magnetic order in a metal."], "caution": "The crystal's structure or ground state is in some doubt; see the notes after the results.", "structure": {"origin_choice": 2, "cell": {"a": 6.021, "c": 9.828}, "sites": [["Pb", "2c", 0.25, 0.25, 0.2542], ["Pb", "2c", 0.25, 0.25, 0.7123], ["Eu", "2a", 0.75, 0.25, 0], ["At", "2b", 0.75, 0.25, 0.5], ["F", "2c", 0.25, 0.25, 0.0242], ["F", "8j", 0.0116, 0.0116, 0.8388]], "relaxed_in": "r²SCAN", "starting_structure": "a guess, made by putting other elements into another crystal's structure, with its cell estimated from like compounds, by learned potentials and a fit to DFT's volumes"}, "values": {"band_gap_eV": 1.51, "gap_type": "direct", "valence_top_at": "Γ", "conduction_bottom_at": "Γ", "least_direct_gap_eV": 1.51, "band_gap_with_spin_orbit_eV": null}, "ground_state": {"method": "r²SCAN", "program": "our DFT code", "energy_above_hull_meV_per_atom": 83, "band_gap_eV": 0.0, "band_gap_with_spin_orbit_eV": 0.0, "magnetic_order": "ferromagnetic", "kind_of_order_is_decided_in_this_method": false}, "notes_on_the_results": {"notes": ["Both edges belong to the majority spin.", "The valence bands are as high at Z, to within 0.01 eV.", "The structure was relaxed as a metal's, since r²SCAN leaves it no gap.", "The remaining notes are on the crystal's structure and ground state.", "The magnetic order is undecided, since the lowest states are too close to rank with confidence.", "r²SCAN puts europium's filled 4f states too high, which often closes a gap, and then makes its magnetic order unreliable. In that functional the crystal's electrons nearly fill whole bands, so the real one may well be a semiconductor.", "Spin–orbit coupling takes the ground state's density of states at the Fermi level from 0.15 to 0.00 per eV per atom."]}, "run_times": {"this_property": ["Our DFT code, HSE06 single point with band energies (18 atoms, 75 k-points, bands at 8 k-points, spin-polarised): 2.2 min on 32 vCPUs (Intel Xeon)."]}}